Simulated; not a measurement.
{"formula": "Zr6FeCo", "space_group": "Amm2", "property": "magnetic ordering temperature, exchange couplings and magnons", "method": {"name": "r²SCAN linear response, with a classical Monte Carlo", "program": "The DFT code and UppASD 6.0.2"}, "notes": ["The spins are turned slightly, with all the electrons free to relax, and the energy is mapped on E = −Σ J e·e over pairs of unit vectors, so a positive J favours parallel spins.", "The Curie–Weiss temperature is much rougher than an ordering temperature, and can have the wrong sign where couplings compete.", "A coupling's neighbours are the number of such pairs that an atom of its first site has, on average.", "An element's sites are numbered as they come in the structure.", "The remaining notes are on the crystal's structure and ground state.", "r²SCAN puts the magnetic metals Cr, Fe and Co too low in energy beside many of their compounds, so one that has been made can seem unstable, most of all where that element is among its competing phases.", "r²SCAN can give a metal moments that are too large, or that the real one lacks, and can choose the wrong order."], "caution": "Some of these results are doubtful; see the notes after them.", "structure": {"cell": {"a": 9.039, "b": 3.253, "c": 10.896}, "sites": [["Zr", "2a", 0, 0, 0], ["Zr", "2b", 0.5, 0, 0.156], ["Zr", "4c", 0.1939, 0, 0.7118], ["Zr", "4c", 0.3065, 0, 0.4412], ["Fe", "2a", 0, 0, 0.3081], ["Co", "2b", 0.5, 0, 0.8473]], "relaxed_in": "r²SCAN", "starting_structure": "a calculated one from the Open Quantum Materials Database"}, "values": {"neel_temperature_K": 355, "mean_field_temperature_K": 454, "curie_weiss_temperature_K": 275, "model_keeps_the_order": true, "magnon_bandwidth_meV": 349, "fastest_magnon_speed_km_per_s": 74, "slowest_magnon_speed_km_per_s": 37, "mean_spins_with_what_they_induce_μB": {"Fe": 1.13, "Co": 0.62}, "chief_couplings": [{"pair": "Fe–Fe", "distance_Å": 3.25, "neighbours": 2, "spins": "parallel", "J_meV": 23.5}, {"pair": "Fe–Fe", "distance_Å": 5.69, "neighbours": 4, "spins": "opposed", "J_meV": -3.2}, {"pair": "Fe–Fe", "distance_Å": 6.51, "neighbours": 2, "spins": "parallel", "J_meV": 7.1}, {"pair": "Co–Co", "distance_Å": 3.25, "neighbours": 2, "spins": "parallel", "J_meV": 15.9}, {"pair": "Co–Co", "distance_Å": 6.51, "neighbours": 2, "spins": "parallel", "J_meV": 6.7}, {"pair": "Fe–Co", "distance_Å": 4.82, "neighbours": 4, "spins": "parallel", "J_meV": 3.4}, {"pair": "Fe–Co", "distance_Å": 6.67, "neighbours": 4, "spins": "parallel", "J_meV": 3.9}]}, "ground_state": {"method": "r²SCAN", "program": "dft", "energy_above_hull_meV_per_atom": 52, "magnetic_order": "antiferromagnetic"}, "notes_on_the_results": {"notes": ["In this calculation it is a metal. The moment on Zr3 (0.24 μB) counts as induced, and not as a spin. Induced moments are by Hirshfeld's partitioning.", "All of one atom's couplings add up to: Fe +135, Co +84.3 meV. In such a sum each counts as positive where it favours this order. The model fades them out between 12 and 24 Å, and each sum is of the faded ones, though the chief couplings are given whole. In the model, parallel spins lie 18 meV per spin above this order, with the structure held.", "In the model this order is stable against every small turn, so no spiral, canting or other order lies lower.", "Moments this small change their size as they turn, which the model leaves out, so the temperatures may be wrong by a factor of two or more.", "The magnons are from linear spin-wave theory without anisotropy. The higher magnons would be broadened by the electrons' spin flips. The model holds these small moments at a fixed size, so its magnons may be far off.", "The response is on a k-mesh of 324 points, with a smearing of 0.1 eV.", "A metal's distant couplings converge slowly. In our test on 142 metals of up to 16 atoms, by the force theorem, a k-mesh 1.5 times as fine, with the couplings faded out by 36 Å, changed the mean-field temperature by a median 1%. It changed those stiffnesses and magnon speeds that we would give as values by a median 3%, and one in ten by over 14%, and it reversed the order's stability against small turns in 9 of the metals."]}, "run_times": {"this_property": ["r²SCAN single point (16 atoms, 60 k-points, spin-polarised, light settings): 35 s on 4 vCPUs (AMD EPYC).", "r²SCAN single point with exchange couplings (16 atoms, 324 k-points, spin-polarised): 30 min on 60 vCPUs (Intel Xeon).", "UppASD, classical Heisenberg Monte Carlo temperature scan with the model's ground state and spin waves (4 spins and 1,444 couplings per cell, supercells of some thousands of spins): 4.3 min on 2 vCPUs (Intel Xeon).", "Together these used 30 vCPU-hours."]}}